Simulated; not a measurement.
{"formula": "CaMgPBr", "space_group": "R-3m", "property": "band gap", "method": {"name": "HSE06, without phonons or spin–orbit coupling, but for the values that name the coupling", "program": "dft", "known_error": "In our tests on 150 semiconductors to which it gave 1 to 4 eV, HSE06 missed the measured gap by 0.3 eV on average, and was up to about 1 eV too narrow in ionic ones."}, "notes": ["Coordinates of k are in the reciprocal axes of the conventional cell."], "values": {"band_gap_eV": 2.78, "gap_type": "indirect", "valence_top_at": "Γ", "conduction_bottom_at": "zone-boundary point k = (0, 0.5, 1)", "least_direct_gap_eV": 3.44, "least_direct_gap_at": "zone-boundary point k = (0, 0.5, 1)", "band_gap_with_spin_orbit_eV": 2.76}, "structure": {"cell": {"a": 4.222, "c": 39.489}, "sites": [["Ca", "6c", 0, 0, 0.0881], ["Mg", "6c", 0, 0, 0.3097], ["P", "6c", 0, 0, 0.3767], ["Br", "6c", 0, 0, 0.206]], "relaxed_in": "r²SCAN+rVV10", "starting_structure": "a calculated one from the Alexandria database"}, "ground_state": {"method": "r²SCAN+rVV10", "program": "dft", "energy_above_hull_meV_per_atom": 3, "band_gap_eV": 2.4, "magnetic_order": "none"}, "notes_on_the_results": {"notes": ["The gap with spin–orbit coupling is HSE06's, less the 0.02 eV that the coupling takes from the gap in r²SCAN on this structure."]}, "run_times": {"this_property": ["HSE06 single point with band energies (8 atoms, 64 k-points, bands at 2 k-points): 13 s on 16 vCPUs (Intel Xeon).", "r²SCAN single point, 2 runs (8 atoms): 6 s (64 k-points) and 8 s (196 k-points) on 4 vCPUs (Intel Xeon).", "r²SCAN single point with band energies, 2 runs (8 atoms, 64 k-points): 6 s (bands at 20 k-points) and 23 s (bands at 48 k-points) on 4 vCPUs (Intel Xeon).", "r²SCAN+SOC single point with band energies (8 atoms, 64 k-points, with a search for the band edges over many further k-points): 11 s on 16 vCPUs (Intel Xeon).", "Together these used 9.3 vCPU-minutes.", "Of these, the runs added for a study of the band edges with spin–orbit coupling (methods run: r²SCAN, r²SCAN+SOC) used 5.8 vCPU-minutes.", "A calculation may also rest on runs that weren't added for it."]}}